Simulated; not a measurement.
{"formula": "Co2TeSeBr2", "space_group": "Pmm2", "property": "magnetic ground state among collinear orders", "method": {"name": "r²SCAN+rVV10", "program": "dft", "known_error": "On oxides and halides that come out as metals without a U in our tests, it told rightly whether a magnet has a net moment or is an antiferromagnet in 25 of 44, and gave moments to 32 of 38 that have no magnetic order. Its competing phases and elements may have used any of our builds. Put on one zero, their energies agreed within 0.13 meV per atom in nine of ten, but about one magnetic run in fifty ended in another state."}, "notes": ["The moments are spins alone, and a site's is that within a sphere whose radius is about 0.4 of its atom's shortest bond.", "A label such as Co2 counts that element's sites, in the structure's order.", "The values with spin–orbit coupling rest on a further run, with no atom moved and the spins started along c. All the others leave it out.", "Plain r²SCAN's moments in the antiferromagnetic metals that we tested were about right where the measured ones are large, but 1 to 2 μB too high where those are about 2 μB or less. Plain r²SCAN also gives moments, small or large, to many metals that have no magnetic order.", "Without a U, r²SCAN+rVV10 can turn an insulating oxide or halide with moments into a metal."], "caution": "Some of these results are doubtful; see the notes after them.", "values": {"magnetic_order": "antiferromagnetic", "kind_of_order_is_decided_in_this_method": true, "net_moment_μB_per_formula_unit": 0.0, "site_moments_μB": {"Co2": [0.57, -0.57], "Se": [0.07, -0.07]}, "with_spin_orbit": {"sizes_of_spin_moments_μB": {"Co": {"from": 0.0, "to": 0.58}}}, "without_it_on_the_same_k_points": {"sizes_of_spin_moments_μB": {"Co": {"from": 0.0, "to": 0.58}}}, "list_of_orders": [{"order": "the ground state's order (spins opposed in all of the Co2–Co2 pairs at 3.54 Å and none at 4.96 Å)", "energy_meV_per_magnetic_atom": -12.0}, {"order": "spins opposed in half of the Co2–Co2 pairs at 3.54 Å and none at 4.96 Å", "energy_meV_per_magnetic_atom": -6.4}, {"order": "another order", "energy_meV_per_magnetic_atom": -0.4}, {"order": "parallel spins", "energy_meV_per_magnetic_atom": 0}]}, "structure": {"cell": {"a": 3.538, "b": 4.961, "c": 7.537}, "sites": [["Co", "1a", 0, 0, 0], ["Co", "1d", 0.5, 0.5, 0.2893], ["Te", "1b", 0, 0.5, 0.0629], ["Se", "1c", 0.5, 0, 0.2129], ["Br", "1b", 0, 0.5, 0.5076], ["Br", "1c", 0.5, 0, 0.7836]], "relaxed_in": "r²SCAN+rVV10", "starting_structure": "a calculated one, made by putting other elements into a structure from the Materials Project or the Crystallography Open Database and relaxing it with the learned potential PET-OMat"}, "ground_state": {"method": "r²SCAN+rVV10", "program": "dft", "energy_above_hull_meV_per_atom": 139}, "notes_on_the_results": {"notes": ["By their coarse meshes of k-points, the list's energies can be several meV off.", "Spins are opposed in all of the Co2–Co2 pairs at 3.54 Å and in none at 4.96 Å. The spins form alternating (100) layers, 3.5 Å apart. The pairs that Se bridges at over 140° are Co–Se–Co at 4.96 Å (154°), all parallel.", "This is the lowest state found from 23 collinear starts. The list's distances and energies, per magnetic atom, are from rougher runs with fewer k-points, on the structure relaxed from parallel spins. With the two compared states relaxed and with the full k-points, this state lies 11.7 meV per magnetic atom below parallel spins. The list leaves out further states, from +17.4 up. The atoms that count as magnetic here are half of the Co."]}}